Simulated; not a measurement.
{"material": "P4/mmm FeNi(001) on P-42₁c Pd₄Se(001)", "family": "joints between two conductors", "design": {"substrate": "Pd4Se", "film": "FeNi", "fit": 1}, "method": "One abrupt interface between two stoichiometric slabs in vacuum, at 0 K, with the film strained to the substrate. Indices are on the axes of each space group's standard setting. Each crystal was relaxed beforehand in r²SCAN+rVV10 in VASP. The learned potential PET-MAD ranked its faces and endings, and with D3 chose the arrangement, and but for magnetic metals and some other magnets set the film's thinning and inner displacements and each slab's far face, which DFT holds as they are. r²SCAN+rVV10 in our DFT code (PAW, 480 eV, dipole correction) relaxed up to 6 Å on each side of the interface, and the same atoms of each slab alone, for up to three pairs of endings. The values are those of the pair with the highest work of separation less the cost of its two cuts, which is the potential's less what the bare slabs gain in DFT.", "check_against_measurements": {"summary": "The works were compared with published values for 30 pairs. The 6 pairs of solid elements, whose values rest on estimated surface energies, were 0.27 J/m² off (root mean square), but the 24 of a metal on a carbide, nitride or boride, mostly measured as liquid drops and then raised by 28% (the median by which the solid metals' calculated surface energies exceed their liquids' measured surface tensions), were 1.3 J/m² too high on average, and their differences hardly beat predicting none (1.15 against 1.26 J/m²). The work functions of 41 faces, nearly all of elements, were 0.31 eV off, and 0.11 eV too low on average. Works between other compounds, and the distance, are unchecked. About a fifth of the library was added after this comparison: most of its magnets, ordered alloys and semimetals, every crystal of over 24 atoms, and those with Pr, Nd or a noble gas.", "properties": {"work of separation": {"bar": "missed, with an error in a change of 1.18 J/m², against a bar of 0.45 and 1.44 for predicting no change", "least_change_taken_as_resolved": "1.45 J/m²"}, "contact potential": {"bar": "missed, with an error in a change of 0.41 eV, against a bar of 0.30 and 0.82 for predicting no change", "least_change_taken_as_resolved": "0.45 eV"}}}, "warnings": ["r²SCAN often makes a magnetic metal's moments too large, as it may FeNi's.", "Nothing tests how far the two crystals would react in time, or whether this interface could be grown. Other faces, endings or oxygen contents can give very different values."], "caution": "Some of these results are doubtful; see the notes after them.", "substrate": {"formula": "Pd4Se", "space_group": "P-42_1c", "lattice_lengths_A": [5.255, 5.255, 5.677], "face": "(001)", "cells_in_the_ending": 1, "outer_planes_before_relaxing": "Pd₂, Pd₂ at 1.1 Å, Se at 2.0 Å, Pd₂ at 2.8 Å", "on_the_relaxed_bare_face": "each element's outermost atom lies at a depth of 0.0 Å for Pd and 1.7 Å for Se", "bare_work_function_eV": 4.77}, "film": {"formula": "FeNi", "space_group": "P4/mmm", "lattice_lengths_A": [2.498, 2.498, 3.536], "face": "(001)", "cells_in_the_ending": 1, "outer_planes_before_relaxing": "Fe, Ni at 1.8 Å", "on_the_relaxed_bare_face": "each element's outermost atom lies at a depth of 0.0 Å for Fe and 1.8 Å for Ni", "note": "The lattice lengths are the unstrained crystal's, and the bare levels the strained film's.", "bare_work_function_eV": 4.82}, "fit": "9 cells of FeNi(001) on 2 of Pd₄Se(001), with [010] along [110], in 55.2 Å² and 122 atoms; the film is strained by −0.8% and −0.8% in the plane and +0.9% along its normal", "values": {"work_of_separation_J_per_m2": 4.2, "shortest_distance_across_A": 2.45, "contact_potential_eV": 0.05}, "standard_errors": {}, "definitions": {"work_of_separation_J_per_m2": "The energy to part the interface into two relaxed slabs, with the film still strained.", "shortest_distance_across_A": "The shortest distance between an atom of the substrate and one of the film.", "contact_potential_eV": "The film's work function less the substrate's, on the bare faces that join."}, "search": ["the learned potential PET-MAD, with D3's dispersion, relaxed 48 placings of 6 pairs of endings, and has a work of separation of 5.05 J/m² for this one", "Pd₄Se ends, before relaxing and in one cell of its face, in Pd₂, Pd₂ at 1.1 Å, Se at 2.0 Å, Pd₂ at 2.8 Å", "FeNi ends, before relaxing and in one cell of its face, in Fe, Ni at 1.8 Å", "the potential has no spin, and was given Cr in place of Fe", "in the search, magnetic FeNi kept its bulk's structure throughout"], "other_endings": ["in the same DFT with Pd₄Se ending in Pd₂, Se at 0.9 Å, Pd₂ at 1.8 Å, Pd₂ at 2.8 Å, which ranks 0.87 J/m² behind: contact potential −0.15 eV and work of separation 3.44 J/m², with a bare work function of 4.97 eV for Pd₄Se and Fe–Pd nearest across (its joined cell's furthest atom, of Se, moved 1.02 Å; less sure, for a rearranged bare slab)", "in the same DFT with Pd₄Se ending in Se, Pd₂ at 0.9 Å, Pd₂ at 2.0 Å, Se at 2.8 Å, which ranks 1.24 J/m² behind: contact potential −0.33 eV and work of separation 2.96 J/m², with a bare work function of 5.16 eV for Pd₄Se and Fe–Se nearest across (its joined cell's furthest atom, of Pd, moved 2.14 Å; less sure, for a rearranged joined cell and a slab that may have changed form)"], "bonding": "shortest distance across 2.45 Å (Fe–Pd, the film's atom first); contacts within 1.17 times their covalent radii and 0.7 Å of both atoms' shortest: Fe–Pd 47.1 per nm² at 2.45–2.91 Å", "magnetism": ["bulk FeNi is ferromagnetic, with 2.9 µB on Fe and 0.7 µB on Ni and 3.5 µB for each formula unit, which came lowest from 10 collinear starts in VASP's r²SCAN before it was relaxed, by 135 meV for each magnetic atom; longer and non-collinear orders weren't tried, and the real crystal's may differ", "in our DFT code's spheres, which differ from VASP's, its magnetic atoms nearest the interface have 3.0 to 3.1 µB on Fe, against 3.1 µB on Fe at the bare face; inside the slab they have 2.9 µB on Fe and 0.7 µB on Ni", "with spins started as in the bulk, the joined cell has 129.7 µB, and its parts 128.0"], "moments_of_the_structures_atoms_bohr_magnetons": [-0.0, -0.0, -0.0, -0.0, -0.0, 0.0, 0.0, 0.0, 0.0, 0.0, 0.0, -0.0, -0.0, -0.0, -0.0, -0.0, -0.0, 0.0, 0.02, 0.01, -0.01, 0.09, 0.26, 0.27, 0.26, -0.0, -0.0, -0.0, -0.0, -0.0, 0.0, -0.0, 0.0, -0.0, -0.0, -0.0, -0.0, -0.0, -0.0, -0.0, -0.0, -0.0, -0.0, 0.03, 0.02, 0.01, 0.23, 0.28, 0.27, 0.33, 0.82, 2.94, 0.73, 2.89, 0.74, 2.89, 0.78, 3.02, 0.81, 2.94, 0.72, 2.89, 0.74, 2.89, 0.79, 3.06, 0.81, 2.94, 0.73, 2.9, 0.74, 2.89, 0.77, 3.03, 0.82, 2.94, 0.72, 2.89, 0.74, 2.9, 0.79, 3.0, 0.81, 2.94, 0.73, 2.89, 0.74, 2.89, 0.8, 3.03, 0.82, 2.94, 0.73, 2.9, 0.74, 2.91, 0.78, 3.04, 0.82, 2.94, 0.73, 2.89, 0.73, 2.88, 0.79, 3.06, 0.82, 2.94, 0.73, 2.89, 0.74, 2.87, 0.78, 3.11, 0.81, 2.94, 0.73, 2.89, 0.74, 2.88, 0.8, 3.05], "structure": {"cell_A": [[5.255, 5.255, 0.0], [-5.255, 5.255, 0.0], [0.0, 0.0, 40.96]], "symbols": "Se Pd Pd Pd Pd Se Pd Pd Pd Pd Se Pd Pd Pd Pd Se Pd Pd Pd Pd Se Pd Pd Pd Pd Se Pd Pd Pd Pd Se Pd Pd Pd Pd Se Pd Pd Pd Pd Se Pd Pd Pd Pd Se Pd Pd Pd Pd Ni Fe Ni Fe Ni Fe Ni Fe Ni Fe Ni Fe Ni Fe Ni Fe Ni Fe Ni Fe Ni Fe Ni Fe Ni Fe Ni Fe Ni Fe Ni Fe Ni Fe Ni Fe Ni Fe Ni Fe Ni Fe Ni Fe Ni Fe Ni Fe Ni Fe Ni Fe Ni Fe Ni Fe Ni Fe Ni Fe Ni Fe Ni Fe Ni Fe Ni Fe Ni Fe Ni Fe", "substrate_atoms": 50, "positions_from_the_learned_potential_A": [[2.63, 2.63, 6.74], [-1.48, 5.99, 7.77], [1.49, 4.53, 7.77], [1.2, 1.9, 8.61], [-1.19, 8.62, 8.6], [-0.0, 0.0, 9.6], [1.96, 4.01, 10.49], [-1.96, 6.51, 10.48], [-0.68, 9.1, 11.53], [0.68, 1.41, 11.53], [2.63, 2.63, 12.41], [-1.41, 5.93, 13.29], [1.41, 4.58, 13.29], [1.22, 1.95, 14.37], [-1.22, 8.56, 14.37], [0.0, 10.48, 15.26], [2.0, 4.12, 16.03], [-1.96, 6.43, 15.95], [-0.56, 9.3, 17.49], [0.74, 1.25, 17.26], [-2.56, 7.92, 17.77], [-2.0, 5.63, 18.57], [1.49, 5.84, 19.76], [1.42, 2.01, 19.84], [3.2, 4.02, 19.84], [2.63, 7.88, 6.74], [3.78, 5.99, 7.77], [-3.76, 4.53, 7.77], [1.2, 7.15, 8.61], [-1.19, 3.37, 8.6], [-0.0, 5.26, 9.6], [-3.3, 4.01, 10.49], [3.3, 6.51, 10.48], [-0.68, 3.84, 11.53], [0.68, 6.67, 11.53], [2.63, 7.88, 12.41], [3.85, 5.93, 13.29], [-3.85, 4.58, 13.29], [1.22, 7.21, 14.37], [-1.22, 3.3, 14.37], [0.01, 5.25, 15.23], [-3.31, 3.98, 16.21], [3.34, 6.51, 16.21], [-0.59, 3.7, 17.14], [0.58, 6.63, 17.25], [2.61, 7.83, 18.15], [-1.04, 1.16, 19.42], [-3.95, 4.19, 19.73], [-0.44, 7.39, 19.82], [-0.46, 3.93, 19.85], [1.38, 5.72, 34.22], [3.13, 5.72, 32.43], [1.38, 5.72, 30.65], [3.13, 5.72, 28.86], [1.38, 5.72, 27.08], [3.13, 5.72, 25.3], [1.38, 5.72, 23.51], [3.13, 5.72, 21.73], [-2.13, 2.22, 34.22], [-0.37, 2.22, 32.43], [-2.13, 2.22, 30.65], [-0.37, 2.22, 28.86], [-2.13, 2.22, 27.08], [-0.37, 2.22, 25.3], [-2.13, 2.22, 23.51], [-0.37, 2.22, 21.73], [-0.37, 3.97, 34.22], [1.38, 3.97, 32.43], [-0.37, 3.97, 30.65], [1.38, 3.97, 28.86], [-0.37, 3.97, 27.08], [1.38, 3.97, 25.3], [-0.37, 3.97, 23.51], [1.38, 3.97, 21.73], [3.13, 3.97, 34.22], [-0.37, 9.23, 32.43], [3.13, 3.97, 30.65], [-0.37, 9.23, 28.86], [3.13, 3.97, 27.08], [-0.37, 9.23, 25.3], [3.13, 3.97, 23.51], [-0.37, 9.23, 21.73], [-0.37, 0.47, 34.22], [-3.88, 5.72, 32.43], [-0.37, 0.47, 30.65], [-3.88, 5.72, 28.86], [-0.37, 0.47, 27.08], [-3.88, 5.72, 25.3], [-0.37, 0.47, 23.51], [-3.88, 5.72, 21.73], [1.38, 2.22, 34.22], [-2.13, 7.48, 32.43], [1.38, 2.22, 30.65], [-2.13, 7.48, 28.86], [1.38, 2.22, 27.08], [-2.13, 7.48, 25.3], [1.38, 2.22, 23.51], [-2.13, 7.48, 21.73], [-0.37, 7.48, 34.22], [1.38, 7.48, 32.43], [-0.37, 7.48, 30.65], [1.38, 7.48, 28.86], [-0.37, 7.48, 27.08], [1.38, 7.48, 25.3], [-0.37, 7.48, 23.51], [1.38, 7.48, 21.73], [-3.88, 3.97, 34.22], [-2.13, 3.97, 32.43], [-3.88, 3.97, 30.65], [-2.13, 3.97, 28.86], [-3.88, 3.97, 27.08], [-2.13, 3.97, 25.3], [-3.88, 3.97, 23.51], [-2.13, 3.97, 21.73], [-2.13, 5.72, 34.22], [-0.37, 5.72, 32.43], [-2.13, 5.72, 30.65], [-0.37, 5.72, 28.86], [-2.13, 5.72, 27.08], [-0.37, 5.72, 25.3], [-2.13, 5.72, 23.51], [-0.37, 5.72, 21.73]], "relaxed_positions_A": [[2.63, 2.63, 6.74], [-1.48, 5.99, 7.77], [1.49, 4.53, 7.77], [1.2, 1.9, 8.61], [-1.19, 8.62, 8.6], [-0.0, 0.0, 9.6], [1.96, 4.01, 10.49], [-1.96, 6.51, 10.48], [-0.68, 9.1, 11.53], [0.68, 1.41, 11.53], [2.63, 2.63, 12.41], [-1.41, 5.93, 13.29], [1.41, 4.58, 13.29], [1.22, 1.95, 14.37], [-1.22, 8.56, 14.37], [-0.01, 10.5, 15.25], [2.04, 4.1, 16.11], [-1.94, 6.39, 15.97], [-0.61, 9.27, 17.4], [0.73, 1.22, 17.27], [-2.51, 7.8, 17.82], [-2.2, 5.29, 18.54], [1.57, 6.06, 19.72], [1.53, 1.93, 19.89], [3.19, 4.09, 19.83], [2.63, 7.88, 6.74], [3.78, 5.99, 7.77], [-3.76, 4.53, 7.77], [1.2, 7.15, 8.61], [-1.19, 3.37, 8.6], [-0.0, 5.26, 9.6], [-3.3, 4.01, 10.49], [3.3, 6.51, 10.48], [-0.68, 3.84, 11.53], [0.68, 6.67, 11.53], [2.63, 7.88, 12.41], [3.85, 5.93, 13.29], [-3.85, 4.58, 13.29], [1.22, 7.21, 14.37], [-1.22, 3.3, 14.37], [0.06, 5.22, 15.24], [-3.32, 3.95, 16.16], [3.33, 6.51, 16.22], [-0.52, 3.65, 17.08], [0.58, 6.7, 17.19], [2.62, 7.91, 18.21], [-0.98, 1.23, 19.47], [-4.28, 4.16, 19.72], [-0.7, 7.18, 19.73], [-0.25, 3.99, 19.78], [1.36, 5.73, 34.19], [3.12, 5.73, 32.41], [1.36, 5.73, 30.63], [3.12, 5.73, 28.84], [1.36, 5.73, 27.06], [3.11, 5.75, 25.29], [1.37, 5.76, 23.5], [3.12, 5.82, 21.77], [-2.14, 2.23, 34.19], [-0.39, 2.23, 32.41], [-2.14, 2.23, 30.63], [-0.39, 2.23, 28.84], [-2.14, 2.23, 27.06], [-0.39, 2.24, 25.29], [-2.14, 2.28, 23.46], [-0.35, 2.27, 21.74], [-0.39, 3.98, 34.19], [1.36, 3.98, 32.41], [-0.39, 3.98, 30.63], [1.36, 3.98, 28.84], [-0.39, 3.98, 27.06], [1.36, 3.99, 25.29], [-0.38, 3.98, 23.48], [1.43, 4.01, 21.73], [3.12, 3.98, 34.19], [-0.39, 9.24, 32.41], [3.12, 3.98, 30.63], [-0.39, 9.24, 28.84], [3.12, 3.98, 27.06], [-0.39, 9.24, 25.29], [3.11, 4.0, 23.53], [-0.46, 9.24, 21.78], [-0.39, 0.48, 34.19], [-3.89, 5.73, 32.41], [-0.39, 0.48, 30.63], [-3.89, 5.73, 28.84], [-0.39, 0.48, 27.06], [-3.89, 5.73, 25.28], [-0.4, 0.5, 23.51], [-3.92, 5.66, 21.8], [1.36, 2.23, 34.19], [-2.14, 7.49, 32.41], [1.36, 2.23, 30.63], [-2.14, 7.49, 28.84], [1.36, 2.23, 27.06], [-2.14, 7.47, 25.28], [1.37, 2.22, 23.51], [-2.13, 7.45, 21.84], [-0.39, 7.49, 34.19], [1.36, 7.49, 32.41], [-0.39, 7.49, 30.63], [1.36, 7.49, 28.84], [-0.39, 7.49, 27.06], [1.37, 7.49, 25.29], [-0.39, 7.47, 23.52], [1.31, 7.55, 21.7], [-3.89, 3.98, 34.19], [-2.14, 3.98, 32.41], [-3.89, 3.98, 30.63], [-2.14, 3.98, 28.84], [-3.89, 3.98, 27.06], [-2.14, 3.98, 25.29], [-3.89, 3.97, 23.49], [-2.15, 3.98, 21.57], [-2.14, 5.73, 34.19], [-0.39, 5.73, 32.41], [-2.14, 5.73, 30.63], [-0.39, 5.73, 28.84], [-2.14, 5.73, 27.06], [-0.39, 5.73, 25.29], [-2.13, 5.69, 23.48], [-0.35, 5.69, 21.75]], "largest_force_eV_per_A": 0.068}, "notes_on_the_results": {"warnings": ["The joined cell has rearranged, moving an atom of Pd in Pd₄Se by 1.9 Å, and another search could end elsewhere."]}, "run_times": ["structure search with the learned potential PET-MAD and D3 (122 atoms): 425 s on 16 vCPUs (AMD EPYC).", "r²SCAN+rVV10 relaxation of a slab in our DFT code, 7 runs (50 to 122 atoms): 75 to 2,330 s each on 16 vCPUs (Intel Xeon).", "r²SCAN+rVV10 single point of a slab in our DFT code, 3 runs (122 atoms): 341 to 888 s each on 60 vCPUs (AMD EPYC, Intel Xeon).", "r²SCAN+rVV10 single point of a slab in our DFT code, 4 runs (50 to 72 atoms): 56 to 333 s each on 16 vCPUs (Intel Xeon)."]}